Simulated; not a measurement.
{"formula": "CaAlGe2", "space_group": "P-3m1", "property": "relaxed structure and formation energy", "method": {"name": "r²SCAN", "program": "dft", "known_error": "On alloys and other crystals with few anions or none in our tests, it missed measured formation enthalpies by 0.05 eV per atom and volumes by 1.5% on average. Its competing phases and elements may have used any of our builds. Put on one zero, their energies agreed within 0.13 meV per atom in nine of ten, but about one magnetic run in fifty ended in another state."}, "notes": ["A learned potential took the relaxation's first steps, and DFT finished it. No distortion of lower symmetry was looked for, except any that an order of spins or orbitals brings, so the crystal may be unstable against one.", "The hull is built from a list of measured and predicted phases of these elements, in the same method. Most of those were relaxed by a learned potential and then loosely by DFT, which in a few left the potential's cell as it was.", "The states at the Fermi level are averaged over about 0.1 eV.", "A label such as Ge1 counts that element's sites, in the structure's order.", "The formation energy is relative to fcc Ca, fcc Al and diamond Ge.", "Our list of phases has no other structure of this formula, so none was compared."], "structure": {"cell": {"a": 4.122, "c": 11.983}, "sites": [["Ca", "2c", 0, 0, 0.2012], ["Al", "2d", "1/3", "2/3", 0.424], ["Ge", "2d", "1/3", "2/3", 0.0423], ["Ge", "2d", "1/3", "2/3", 0.643]], "relaxed_in": "r²SCAN", "before_relaxation": {"source": "a calculated one, made by putting other elements into a structure from the Materials Project or the Crystallography Open Database and relaxing it with the learned potential PET-OMat", "space_group": "P-3m1", "cell": {"a": 4.169, "c": 11.97}, "sites": [["Ca", "2c", 0, 0, 0.2006], ["Al", "2d", "1/3", "2/3", 0.4239], ["Ge", "2d", "1/3", "2/3", 0.0425], ["Ge", "2d", "1/3", "2/3", 0.644]]}}, "values": {"formation_energy_eV_per_atom": -0.497, "energy_above_hull_meV_per_atom": 14, "cohesive_energy_eV_per_atom": 3.86, "band_gap_eV": 0.0, "states_at_fermi_level_per_eV_per_atom": 0.07, "unenhanced_sommerfeld_coefficient_mJ_per_K2_per_mol_of_atoms": 0.17, "density_g_per_cm3": 4.0, "volume_Å3_per_atom": 22.04, "magnetic_order": "none", "dimensions_of_bonding": 3, "is_polar": false, "nearest_neighbours_Å": {"Al–Ge": 2.51, "Ge–Ge": 2.59, "Ca–Ge": 3.03}, "neighbours": {"Ca": "6 Ge (3 at 3.03 and 3 at 3.05 Å) [octahedron, angles 85 to 95°]", "Al": "4 Ge (3 at 2.51 and 1 at 2.62 Å) and 3 Al at 3.00 Å", "Ge1": "3 Ge at 2.59 Å and 3 Ca at 3.05 Å", "Ge2": "4 Al (3 at 2.51 and 1 at 2.62 Å) and 3 Ca at 3.03 Å"}, "shortest_distances_of_other_pairs_Å": {"Ca–Al": 3.58}, "lowest_mixture_of_other_formulas": [{"formula": "CaAl2Ge2", "space_group": "P-3m1", "share_of_atoms": 0.625, "formation_energy_eV_per_atom": -0.481, "structure_is_from": "the Materials Project"}, {"formula": "CaGe2", "space_group": "R-3m", "share_of_atoms": 0.375, "formation_energy_eV_per_atom": -0.56, "structure_is_from": "the Materials Project"}], "energy_above_that_mixture_meV_per_atom": 14}, "notes_on_the_results": {"notes": ["No moments survive from a start with parallel spins.", "It has no gap, as the valence and conduction bands overlap, by at least 0.44 eV."]}, "run_times": {"relaxation_and_ground_state": ["The learned potential PET-MAD, first guess at the structure, which DFT may not use (8 atoms): 10 s on 4 vCPUs (AMD EPYC).", "r²SCAN single point, 4 runs (8 atoms): from 7 s (225 k-points, light settings) to 14 s (576 k-points) on 4 vCPUs (AMD EPYC), summing to 42 s.", "r²SCAN relaxation, 2 runs (8 atoms): 7 s (243 k-points, 5 steps) and 11 s (576 k-points, 4 steps) on 16 vCPUs (AMD EPYC).", "r²SCAN single point with band energies, 2 runs (8 atoms, 400 k-points): 7 s (bands at 166 k-points) and 12 s (bands at 565 k-points) on 16 vCPUs (AMD EPYC).", "r²SCAN single point with band energies, 2 runs (8 atoms, 400 k-points): 15 s (bands at 53 k-points) and 15 s (bands at 36 k-points) on 4 vCPUs (AMD EPYC).", "Together these used 15 vCPU-minutes."]}}